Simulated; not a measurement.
{"formula": "Tl2CeAg2S4", "space_group": "C2/m", "property": "band gap", "method": {"name": "HSE06, without phonons or spin–orbit coupling, but for the values that name the coupling", "program": "dft", "known_error": "In our three tests on gaps that end in an empty f level, HSE06 without spin–orbit coupling lay 0 to 1.1 eV above the measured optical gap."}, "notes": ["The change that spin–orbit coupling makes to the gap is from HSE06 made self-consistent with it.", "Coordinates of k are in the reciprocal axes of the conventional cell.", "The remaining notes are on the crystal's structure and ground state.", "r²SCAN leaves the 4f electron of trivalent Ce at the Fermi level, which can make an insulator a metal. A partly filled 4f shell has several states in r²SCAN, and a calculation can end in one that is up to 0.1 eV per atom above the lowest."], "caution": "The crystal's structure or ground state is in some doubt; see the notes after the results.", "structure": {"cell": {"a": 14.923, "b": 4.122, "c": 7.552, "beta": 111.33}, "sites": [["Tl", "4i", 0.1377, 0, 0.5678], ["Ag", "4i", 0.3209, 0, 0.0211], ["Ce", "2a", 0, 0, 0], ["S", "4i", 0.1961, 0, 0.198], ["S", "4i", 0.4935, 0, 0.2384]], "relaxed_in": "r²SCAN+rVV10", "starting_structure": "a calculated one from the Alexandria database"}, "values": {"band_gap_eV": 1.56, "gap_type": "indirect", "valence_top_at": "Γ", "conduction_bottom_at": "zone-boundary point k = (0.5, 0.5, −0.5)", "least_direct_gap_eV": 1.87, "least_direct_gap_at": "Γ", "band_gap_with_spin_orbit_eV": 1.44, "least_direct_gap_with_spin_orbit_eV": 1.74}, "ground_state": {"method": "r²SCAN+rVV10", "program": "dft", "energy_above_hull_meV_per_atom": 0, "band_gap_eV": 0.75, "band_gap_with_spin_orbit_eV": 0.62, "magnetic_order": "none"}, "notes_on_the_results": {"notes": ["The remaining notes are on the crystal's structure and ground state.", "Its Ce comes out tetravalent, with no moment, which is doubtful in a compound without N, O, F or Cl: in our tests Ce was trivalent in all 30 such compounds that had a gap and a measured structure, though most of their formulas ask for that. So the real crystal, if it exists, may have moments on Ce, and then a narrower gap or none, whatever the method's usual error."]}, "run_times": {"this_property": ["HSE06 single point with band energies (9 atoms, 80 k-points, bands at 6 k-points): 3.8 min on 16 vCPUs (Intel Xeon).", "HSE06 single point (9 atoms, 16 k-points): 17 s on 16 vCPUs (AMD EPYC).", "HSE06+SOC single point (9 atoms, 16 k-points): 2.3 min on 16 vCPUs (Intel Xeon).", "Together these used 1.7 vCPU-hours."]}}